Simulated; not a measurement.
{"formula": "Rh2SbAs", "space_group": "Pmn2_1", "property": "orbital make-up of the electronic states", "method": {"name": "r²SCAN, with Löwdin's projections of the states", "program": "our DFT code", "known_error": "In our tests on 61 crystals, our DFT code and VASP agreed within 0.05 eV on a centre and 1 point on a share nine times in ten, but another choice of orbitals often changes a share by 10 to 60% of itself, and typically moves a centre by 0.1 eV, or by 0.3 for an early metal's d and 0.7 for a metal's p."}, "notes": ["Our DFT code projects the states on free atoms' orbitals, made orthogonal by Löwdin's method, and our own script averages over energy, so counts and shares are approximate.", "A shell's centre is the mean energy of the middle 80% of its filled states, over all its element's atoms, and its marks are the means around their 10% and 90% points. Its count includes its share of the bonds, so a formally empty shell has one too.", "Energies are from the Fermi level, and states are counted down to −12 eV, or −17 for Sb 5s, Sb 5p, As 4s and As 4p. A shell may have gaps between its marks, so its centre is a mean and needn't be a level. Weight in a distant band can pull a mark far out, and the centre too.", "Densities of states are of both spins, and are converged to about 5%, except beside narrow peaks and in dips. Those at the Fermi level are averaged over about 0.1 eV, so beside a steep edge they take in its tail.", "The rest of the states lies in shells that aren't named, such as most elements' outer s, or in no orbital, as between the atoms. Most metals' empty p shells aren't projected on, so their neighbours' counts and shares take in part of that weight.", "These states are calculated without spin–orbit coupling, which would split Sb 5p."], "values": {"filled_shells": {"Rh 4d": {"electrons_per_atom": 8.3, "centre_eV": -3.11, "lower_mark_eV": -5.5, "upper_mark_eV": -1.3}, "Sb 5s": {"electrons_per_atom": 1.6, "centre_eV": -10.47, "lower_mark_eV": -12.0, "upper_mark_eV": -5.7}, "Sb 5p": {"electrons_per_atom": 3.1, "centre_eV": -4.51, "lower_mark_eV": -7.2, "upper_mark_eV": -1.5}, "As 4s": {"electrons_per_atom": 1.7, "centre_eV": -12.12, "lower_mark_eV": -13.3, "upper_mark_eV": -6.4}, "As 4p": {"electrons_per_atom": 3.3, "centre_eV": -4.74, "lower_mark_eV": -6.8, "upper_mark_eV": -1.7}}, "states_at_the_fermi_level_per_eV_per_atom": 0.39, "mean_states_per_eV_per_atom_in_ranges_from_the_fermi_level": {"−1.5 to 0 eV": 0.52, "−0.3 to 0 eV": 0.33, "0 to 0.3 eV": 0.4, "0 to 1.5 eV": 0.51}, "shares_at_the_fermi_level_percent": {"Rh 4d": 63, "As 4p": 13, "Sb 5p": 12, "As 4s": 5, "Sb 5s": 4, "the rest": 4}, "states_at_the_fermi_level_per_eV_per_atom_of_its_element": {"Rh 4d": 0.48, "Sb 5s": 0.054, "Sb 5p": 0.19, "As 4s": 0.077, "As 4p": 0.2}}, "structure": {"cell": {"a": 3.715, "b": 5.92, "c": 6.221}, "sites": [["Rh", "2a", 0, 0.2303, 0], ["Rh", "2a", 0, 0.7628, 0.109], ["Sb", "2a", 0, 0.5513, 0.7173], ["As", "2a", 0, 0.0534, 0.391]], "relaxed_in": "r²SCAN", "starting_structure": "a calculated one from the Open Quantum Materials Database"}, "ground_state": {"method": "r²SCAN", "program": "our DFT code", "energy_above_hull_meV_per_atom": 35, "magnetic_order": "none"}, "notes_on_the_results": {"notes": ["Within 1.5 eV of the Fermi level the density of states, per eV and atom and averaged over about 0.1 eV, is highest (1.36) at −1.45 eV. Within 1.5 eV of the Fermi level it is lowest (0.24) at −0.85 eV."]}, "run_times": {"this_property": ["Our DFT code, r²SCAN single point with density of states (8 atoms, 360 k-points, 2,178-point k-mesh for the density of states): 43 s on 16 vCPUs (AMD EPYC)."]}}